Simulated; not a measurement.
{"formula": "Ba3GeS5", "space_group": "Pnma", "property": "Bader charges", "method": {"name": "r²SCAN+rVV10, with Bader's analysis of the density", "program": "our DFT code", "known_error": "In our tests on over 100 crystals, our DFT code's and VASP's mean charges of an element differed by 0.01 e in the median, and by about 0.3 e at most, in perchlorates, where our DFT code's match a calculation with all the electrons."}, "notes": ["Sites are numbered by element in the order of the structure's list, and are given only where an element's atoms differ by 0.05 e or more.", "A Bader charge is not an oxidation state: in a salt it's usually smaller, and in an alloy it also counts how the atoms share the space.", "Our own script averages the atoms' charges, and gives any maximum of the density on a bond between two like atoms of a non-metal or metalloid to those atoms.", "The remaining notes are on the crystal's structure and ground state.", "The gap in r²SCAN+rVV10 is typically 20 to 30% too narrow, by our tests."], "values": {"mean_charges_e": {"Ba": 1.5, "Ge": 1.42, "S": -1.18}, "charges_of_unlike_sites_e": {"S1": -1.14, "S2": -1.42, "S3": -1.12, "S4": -1.12}, "mean_basin_volumes_Å3": {"Ba": 26.5, "Ge": 11.7, "S": 31.1}}, "structure": {"cell": {"a": 12.001, "b": 9.564, "c": 8.599}, "sites": [["Ba", "4c", 0.0203, 0.25, 0.1128], ["Ba", "8d", 0.182, 0.0179, 0.5761], ["Ge", "4c", 0.4008, 0.25, 0.8054], ["S", "4c", 0.2188, 0.25, 0.8493], ["S", "4c", 0.2657, 0.25, 0.3182], ["S", "4c", 0.4988, 0.25, 0.0201], ["S", "8d", 0.0557, 0.5593, 0.1801]], "relaxed_in": "r²SCAN+rVV10", "starting_structure": "a measured one from the Crystallography Open Database"}, "ground_state": {"method": "r²SCAN+rVV10", "program": "our DFT code", "energy_above_hull_meV_per_atom": 0, "magnetic_order": "none"}, "run_times": {"this_property": ["Our DFT code, r²SCAN+rVV10 single point with Bader charges (36 atoms, 54 k-points): 21 s on 16 vCPUs (AMD EPYC)."]}}